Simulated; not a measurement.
{"formula": "Li3BaSb2", "space_group": "C2/m", "property": "effective masses", "method": {"name": "r²SCAN+rVV10 without spin–orbit coupling or phonons, as the bare bands' conductivity masses, averaged over each edge's carriers at 300 K", "program": "The DFT code and BoltzTraP2 26.3.1"}, "notes": ["A carrier's mass is the harmonic mean over directions.", "The distance to the next band is the least at one k-point, among the states within 0.1 eV of the edge.", "Spin–orbit coupling on its heavy atoms can change the masses markedly.", "Coordinates of k are in the reciprocal axes of the conventional cell."], "caution": "Some of these results are doubtful; see the notes after them.", "values": {"electron_mass_mₑ": 0.49, "electron_masses_by_direction_mₑ": {"along c": 0.23, "along b": 0.56, "normal to the bc plane": 20}, "electron_density_of_states_mass_mₑ": 1.4, "effective_density_of_conduction_states_at_300_K_per_cm3": 4e+19, "conduction_bottom_at": "zone-boundary point k = (0.5, 0.5, −0.5)", "distance_to_the_next_conduction_band_eV": 1.37, "hole_mass_mₑ": 0.5, "hole_masses_by_direction_mₑ": {"along b": 0.23, "at 8° from the normal to the ab plane": 0.67, "at 8° from a": 3.6}, "hole_density_of_states_mass_mₑ": 1.0, "effective_density_of_valence_states_at_300_K_per_cm3": 2.6e+19, "valence_top_at": "zone-boundary point k = (1, 0, −0.5)", "distance_to_the_next_valence_band_eV": 0.15}, "structure": {"cell": {"a": 16.964, "b": 4.766, "c": 8.394, "beta": 114.83}, "sites": [["Li", "4i", 0.0267, 0, 0.3551], ["Li", "4i", 0.3134, 0, 0.5418], ["Li", "4i", 0.3934, 0, 0.3054], ["Ba", "4i", 0.1496, 0, 0.0809], ["Sb", "4i", 0.1806, 0, 0.6693], ["Sb", "4i", 0.4799, 0, 0.8181]], "relaxed_in": "r²SCAN+rVV10", "starting_structure": "a calculated one from the Alexandria database"}, "ground_state": {"method": "r²SCAN+rVV10", "program": "dft", "energy_above_hull_meV_per_atom": 18, "magnetic_order": "none"}, "notes_on_the_results": {"notes": ["The gap of these bands, 0.23 eV, is well under HSE06's with spin–orbit coupling, 0.39, so a light band's mass is probably too light.", "The remaining notes are on the crystal's structure and ground state.", "In r²SCAN+rVV10, a gap as narrow as this crystal's is often half the real one, or less."], "on_the_method": {"known_error": "These bands' gap is far from HSE06's, which our tests don't cover, and a light band's mass can then be off by a factor of two or more."}}, "run_times": {"this_property": ["r²SCAN+rVV10 single point with band energies, 6 runs (12 atoms, 80 k-points): from 7 s (bands at 58 k-points) to 16 s (bands at 320 k-points) on 16 vCPUs (AMD EPYC), summing to 72 s.", "r²SCAN+rVV10 single point with band energies (12 atoms, 80 k-points, bands at 1 k-point): 7 s on 4 vCPUs (AMD EPYC).", "BoltzTraP2, band interpolation and Boltzmann transport (12 atoms, 3 bands, 643 irreducible k-points): 31 s on 4 vCPUs (AMD EPYC).", "Together these used 22 vCPU-minutes."]}}